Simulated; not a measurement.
{"material": "amorphous SiO₂/largely crystalline HfO₂ with an oxide layer of La, at 10.9×10¹⁴ cations/cm²", "family": "thinner and thicker dipole layers between amorphous silica and largely crystalline hafnia", "design": {"dopant": "La", "codopant": null, "share": 50, "cations": 12}, "added_cations_1e14_per_cm2": {"La": 10.88}, "method": "Learned potentials made this structure. NEP89 quenched the two films, and PET-MAD relaxed them, and then, with every mass set to 25 u, melted the middle of the stack at 5000 K, held it at 3200 K for 4.5 ps, cooled it to 1400 K in 9 ps and then to 100 K, and relaxed it. r²SCAN at 500 eV (PAW, Γ point, dipole correction) then relaxed it for up to 12 steps, towards 0.12 eV/Å. Atoms tagged 0 stayed where the potentials put them, and those tagged 2 moved as one body. The undoped stacks' and crystalline oxides' values were calculated beforehand in the DFT code, with the same PAW files. A threshold shift is the vacuum step of a blank, which is the same stack with a layer of HfO₂, less this stack's. The blank's layer has as many cations as this one. What HSE06 adds to the blank is taken from a blank with eight. No cell was tested for whether bonds still join the silica to the hafnia.", "check_against_measurements": "At this dose the method failed its check. With La, Al and Y, mean shifts from the blank were 0.37 V off, where predicting no shift gives 0.29, though the three came out in the measured order. From the stack with no layer, which wasn't the check's zero, they were 0.20 V off. The measured values were interpolated or scaled from other doses, and the other elements and quantities are unchecked at this one. Measured with La alone, in other stacks: −55 mV for each 10¹⁴/cm² (Suarez-Segovia et al., IEEE Electron Device Letters), and −0.35 V from a cap of unknown dose (Sato et al., VLSI Symposium 2008).", "limits": "There is no silicon channel, gate metal or fixed charge, and the layer was put at the interface by hand. The potentials have no explicit long-range electrostatics. PET-MAD's energies favour large dipoles more than r²SCAN's do, so it probably exaggerates differences between layers. The slab's free faces can set its gap. The melt's height is fixed by an assumed volume for each oxide, which the added thickness mostly repeats.", "note": "This is one small glass. Its step scatters from glass to glass by 0.6 to 1.2 V, depending on the layer, so only the mean of many is a prediction. A state's shares are as the DFT code divides it among the atoms, and another division would give other shares.", "zero_of_the_shifts": "The blank only adds HfO₂ to HfO₂, which should shift nothing, yet its vacuum step lies 0.41 ± 0.05 V from that of the stack with no layer, for an unknown cause. So the zero of these shifts is unsure by about that much, and those from the blank were mostly more negative than the measured ones.", "threshold_shift_of_all_cells_V": {"mean": -0.911, "standard_error": 0.063, "cells": 128, "mean_from_the_stack_with_no_layer": -0.501}, "r2SCAN": {"vacuum_step_hafnia_less_silica_eV": -0.238, "slab_gap_eV": 3.976, "highest_filled_state_shares": {"Si": 0.0, "O": 0.95, "Hf": 0.05, "La": 0.01}, "lowest_empty_state_shares": {"Si": 0.08, "O": 0.53, "Hf": 0.02, "La": 0.37}, "threshold_shift_V": -1.11, "largest_force_left_eV_per_angstrom": 0.089, "dopants": {"La": {"effective_coordination_number": 5.33, "oxygen_bond_angstrom": 2.41, "share_of_its_oxygens_on_Si": 0.29, "share_of_its_oxygens_on_Hf": 0.69}}, "Si_O_Si_bridges": 42, "oxygens_on_one_Si": 12, "O_O_bonds": 0}, "structure_from_the_learned_potentials": {"cell_angstrom": [10.5, 10.5, 31.0], "elements": "Si O Si Si Si O O O O Si O O Si O O O O O Si O O Si O O Si Si O Si O Si O O O O Si O O Si O Si O O O Si Si O Si Si Si O Si O O O Si O O O O O O O O Si O O O O O Si O O O Hf Hf Hf Hf Hf Hf O Hf O Hf O O O O O Hf Hf O O O O Hf O O O Hf O O O O O Hf O O O O Hf Hf Hf Hf O O O O O O O O Hf O Hf O O O Hf O O O O Hf O O O O Hf O Hf O O Hf O La La O O La O La O La O La O O O La O O La O O O O O La La La La O O O", "tags": "111101100011101111100011001001100010010001111001001111000110010000110111121221211111212122211222211112121211212212112211112112211122112222221222111111111111111111111111111111", "positions_angstrom": [[8.862, 8.317, 12.204], [1.489, 2.225, 17.356], [6.219, 7.439, 11.576], [2.121, 7.0, 9.365], [8.864, 7.868, 6.332], [10.342, 1.563, 11.714], [1.329, 3.555, 14.97], [5.533, 2.681, 6.669], [7.373, 4.471, 6.029], [2.384, 2.802, 8.885], [2.873, 9.619, 12.595], [0.993, 5.776, 9.489], [5.913, 4.432, 11.452], [10.433, 10.126, 8.56], [4.326, 9.915, 10.356], [8.55, 1.479, 9.602], [8.899, 8.617, 10.544], [3.385, 1.77, 9.669], [8.161, 7.625, 9.45], [9.747, 3.645, 5.38], [7.304, 3.575, 8.473], [9.928, 2.061, 5.76], [4.684, 7.818, 11.904], [0.487, 3.904, 12.462], [4.35, 5.27, 8.789], [6.373, 3.944, 7.18], [2.593, 5.275, 13.247], [0.784, 9.171, 7.548], [3.167, 4.187, 8.67], [9.821, 5.268, 17.189], [4.125, 3.63, 14.986], [6.188, 0.344, 5.65], [8.029, 0.079, 7.496], [1.421, 7.861, 8.234], [0.144, 2.998, 11.117], [2.064, 2.247, 7.421], [4.922, 0.519, 8.003], [7.303, 2.525, 9.756], [10.311, 8.581, 6.411], [8.949, 4.845, 6.162], [3.718, 6.763, 8.869], [5.084, 1.396, 13.991], [7.162, 8.425, 12.484], [9.941, 5.18, 9.244], [4.65, 0.796, 9.552], [1.906, 10.106, 6.865], [2.13, 1.106, 6.288], [4.266, 2.701, 13.63], [5.07, 1.144, 6.503], [5.334, 5.141, 7.521], [3.523, 8.878, 11.353], [9.243, 6.848, 12.687], [5.985, 1.599, 10.026], [8.85, 6.226, 9.765], [7.746, 10.481, 5.89], [3.649, 1.097, 5.705], [9.071, 6.394, 5.657], [5.113, 4.868, 10.15], [6.42, 5.871, 12.101], [9.815, 1.931, 7.389], [0.899, 1.515, 5.29], [5.053, 3.705, 12.584], [9.45, 4.824, 7.719], [9.256, 0.728, 8.328], [8.181, 7.773, 7.817], [7.981, 8.925, 5.45], [9.634, 5.66, 15.602], [7.206, 3.51, 11.098], [8.751, 1.072, 5.173], [1.798, 3.931, 13.45], [6.613, 7.551, 10.005], [1.242, 2.928, 9.946], [8.888, 3.98, 17.601], [7.04, 9.126, 25.398], [2.718, 3.824, 16.612], [8.79, 6.542, 24.299], [5.287, 1.291, 24.296], [3.816, 2.97, 21.922], [5.287, 6.54, 24.3], [5.335, 7.974, 15.349], [5.757, 7.73, 20.359], [4.206, 2.567, 17.356], [8.549, 2.825, 19.381], [1.711, 6.758, 22.272], [1.786, 10.421, 25.767], [7.558, 8.736, 21.098], [0.042, 5.134, 23.82], [1.419, 8.072, 17.44], [0.039, 9.129, 25.399], [1.787, 6.541, 24.304], [0.035, 10.383, 23.815], [1.813, 1.242, 22.104], [0.864, 4.916, 17.562], [3.536, 10.378, 23.812], [0.038, 3.877, 25.401], [7.039, 2.404, 24.009], [1.786, 2.727, 25.824], [5.63, 6.69, 22.117], [5.121, 4.292, 19.189], [6.588, 5.817, 19.79], [5.022, 9.347, 21.33], [8.789, 7.978, 25.826], [0.632, 9.362, 20.703], [5.287, 10.419, 25.769], [6.745, 0.008, 21.627], [0.039, 7.659, 24.009], [9.194, 6.623, 17.842], [5.521, 5.052, 17.376], [8.786, 10.42, 25.773], [4.857, 1.13, 18.629], [8.789, 1.291, 24.298], [3.538, 9.127, 25.397], [7.631, 10.112, 17.909], [1.788, 7.981, 25.827], [5.252, 1.45, 22.232], [0.497, 10.425, 15.548], [7.04, 10.377, 23.813], [3.537, 7.653, 24.011], [3.002, 5.84, 16.388], [7.667, 3.378, 21.053], [8.636, 0.876, 22.145], [7.042, 5.114, 21.7], [0.038, 2.411, 24.006], [0.032, 0.498, 21.605], [3.341, 10.435, 18.932], [7.039, 7.654, 24.01], [8.785, 5.169, 25.77], [2.317, 6.525, 18.367], [8.921, 6.097, 21.968], [6.682, 5.239, 14.934], [5.288, 2.727, 25.823], [3.534, 5.126, 23.817], [0.456, 5.308, 21.618], [5.108, 4.288, 21.351], [7.036, 5.128, 23.815], [3.537, 2.404, 24.009], [5.286, 5.168, 25.773], [3.537, 3.876, 25.4], [8.79, 2.728, 25.826], [1.785, 1.293, 24.295], [6.661, 0.494, 19.635], [5.288, 7.978, 25.823], [7.038, 3.875, 25.398], [1.788, 5.17, 25.78], [2.834, 8.723, 21.624], [1.503, 3.033, 19.533], [3.944, 2.461, 19.997], [3.13, 4.602, 18.675], [10.0, 2.099, 15.992], [2.718, 2.546, 13.061], [10.07, 8.274, 15.875], [3.816, 7.329, 19.603], [6.118, 9.873, 14.704], [6.466, 2.909, 18.688], [4.355, 6.078, 14.486], [8.268, 2.779, 14.748], [7.889, 9.104, 16.061], [2.005, 3.961, 21.645], [8.549, 4.858, 13.634], [10.179, 1.449, 19.865], [6.718, 8.358, 18.602], [0.998, 0.255, 13.157], [2.355, 7.941, 10.667], [9.626, 9.384, 13.126], [0.934, 6.397, 19.881], [9.508, 9.357, 18.213], [10.045, 4.088, 20.18], [9.37, 7.749, 19.921], [6.843, 6.772, 16.863], [1.25, 10.286, 18.125], [6.401, 3.104, 16.201], [5.944, 0.424, 16.951], [9.618, 3.962, 10.283], [8.537, 1.427, 17.7]]}, "structure_after_r2SCAN": {"cell_angstrom": [10.5, 10.5, 31.0], "elements": "Si O Si Si Si O O O O Si O O Si O O O O O Si O O Si O O Si Si O Si O Si O O O O Si O O Si O Si O O O Si Si O Si Si Si O Si O O O Si O O O O O O O O Si O O O O O Si O O O Hf Hf Hf Hf Hf Hf O Hf O Hf O O O O O Hf Hf O O O O Hf O O O Hf O O O O O Hf O O O O Hf Hf Hf Hf O O O O O O O O Hf O Hf O O O Hf O O O O Hf O O O O Hf O Hf O O Hf O La La O O La O La O La O La O O O La O O La O O O O O La La La La O O O", "tags": "111101100011101111100011001001100010010001111001001111000110010000110111121221211111212122211222211112121211212212112211112112211122112222221222111111111111111111111111111111", "positions_angstrom": [[8.918, 8.526, 12.116], [1.538, 2.536, 17.173], [6.29, 7.543, 11.52], [2.137, 7.018, 9.373], [8.864, 7.868, 6.332], [10.313, 1.791, 11.826], [1.351, 3.912, 14.814], [5.533, 2.681, 6.669], [7.373, 4.471, 6.029], [2.384, 2.802, 8.885], [2.951, 9.637, 12.599], [1.018, 5.788, 9.481], [6.001, 4.534, 11.406], [10.433, 10.126, 8.56], [4.359, 9.933, 10.346], [8.565, 1.482, 9.603], [8.917, 8.772, 10.447], [3.385, 1.773, 9.673], [8.193, 7.706, 9.436], [9.747, 3.645, 5.38], [7.304, 3.575, 8.473], [9.928, 2.061, 5.76], [4.74, 7.838, 11.862], [0.555, 4.201, 12.288], [4.35, 5.27, 8.789], [6.373, 3.944, 7.18], [2.677, 5.555, 13.057], [0.784, 9.171, 7.548], [3.167, 4.187, 8.67], [9.901, 5.587, 17.015], [4.14, 3.86, 14.884], [6.188, 0.344, 5.65], [8.029, 0.079, 7.496], [1.421, 7.861, 8.234], [0.152, 3.143, 11.099], [2.064, 2.247, 7.421], [4.922, 0.519, 8.003], [7.327, 2.54, 9.765], [10.311, 8.581, 6.411], [8.949, 4.845, 6.162], [3.718, 6.763, 8.869], [4.987, 1.566, 13.851], [7.213, 8.57, 12.396], [9.955, 5.241, 9.226], [4.668, 0.816, 9.555], [1.906, 10.106, 6.865], [2.13, 1.106, 6.288], [4.252, 2.924, 13.546], [5.07, 1.144, 6.503], [5.334, 5.141, 7.521], [3.566, 8.894, 11.347], [9.355, 7.078, 12.57], [6.0, 1.618, 10.024], [8.912, 6.324, 9.762], [7.746, 10.481, 5.89], [3.649, 1.097, 5.705], [9.071, 6.394, 5.657], [5.158, 4.899, 10.117], [6.56, 5.977, 11.983], [9.815, 1.931, 7.389], [0.899, 1.515, 5.29], [5.119, 3.901, 12.558], [9.45, 4.824, 7.719], [9.256, 0.728, 8.328], [8.181, 7.773, 7.817], [7.981, 8.925, 5.45], [9.708, 5.998, 15.435], [7.241, 3.539, 11.082], [8.751, 1.072, 5.173], [1.845, 4.241, 13.3], [6.639, 7.651, 9.945], [1.193, 2.905, 9.89], [8.941, 4.32, 17.407], [7.157, 9.405, 25.195], [2.759, 4.127, 16.483], [8.907, 6.821, 24.096], [5.404, 1.569, 24.093], [3.948, 3.333, 21.779], [5.404, 6.818, 24.097], [5.384, 8.227, 15.251], [5.85, 8.038, 20.168], [4.275, 2.907, 17.278], [8.67, 3.141, 19.201], [1.839, 7.058, 22.074], [1.903, 10.7, 25.564], [7.648, 9.044, 20.921], [0.16, 5.412, 23.617], [1.499, 8.379, 17.24], [0.156, 9.408, 25.196], [1.904, 6.819, 24.1], [0.152, 10.662, 23.612], [1.905, 1.523, 21.888], [0.936, 5.238, 17.383], [3.653, 10.657, 23.609], [0.156, 4.156, 25.198], [7.156, 2.682, 23.806], [1.903, 3.006, 25.621], [5.739, 7.004, 21.924], [5.183, 4.616, 19.019], [6.698, 6.144, 19.583], [5.121, 9.671, 21.106], [8.906, 8.257, 25.623], [0.723, 9.668, 20.5], [5.404, 10.698, 25.566], [6.854, 0.323, 21.438], [0.156, 7.938, 23.806], [9.285, 6.95, 17.667], [5.552, 5.365, 17.203], [8.903, 10.698, 25.57], [4.958, 1.464, 18.501], [8.906, 1.57, 24.095], [3.656, 9.405, 25.194], [7.709, 10.438, 17.71], [1.905, 8.259, 25.624], [5.372, 1.762, 22.04], [0.615, 10.709, 15.362], [7.157, 10.655, 23.61], [3.654, 7.932, 23.808], [3.061, 6.136, 16.222], [7.8, 3.707, 20.864], [8.737, 1.184, 21.952], [7.168, 5.441, 21.496], [0.155, 2.69, 23.803], [0.123, 0.787, 21.414], [3.4, 10.822, 18.806], [7.156, 7.932, 23.806], [8.902, 5.448, 25.567], [2.391, 6.836, 18.189], [9.048, 6.406, 21.763], [6.772, 5.525, 14.799], [5.405, 3.006, 25.62], [3.651, 5.405, 23.614], [0.577, 5.624, 21.403], [5.247, 4.617, 21.178], [7.153, 5.406, 23.612], [3.654, 2.683, 23.806], [5.403, 5.447, 25.57], [3.654, 4.154, 25.197], [8.907, 3.006, 25.623], [1.902, 1.571, 24.092], [6.787, 0.828, 19.454], [5.406, 8.257, 25.62], [7.155, 4.154, 25.195], [1.905, 5.449, 25.576], [2.939, 9.069, 21.434], [1.642, 3.239, 19.412], [4.057, 2.801, 19.87], [3.178, 4.917, 18.528], [10.072, 2.388, 15.812], [2.725, 2.824, 12.922], [10.122, 8.544, 15.714], [3.916, 7.641, 19.39], [6.12, 10.138, 14.576], [6.548, 3.242, 18.544], [4.438, 6.32, 14.37], [8.313, 3.055, 14.598], [7.954, 9.438, 15.874], [2.118, 4.278, 21.469], [8.634, 5.104, 13.518], [10.26, 1.732, 19.672], [6.823, 8.7, 18.43], [1.115, 0.418, 13.09], [2.388, 7.991, 10.647], [9.668, 9.621, 13.003], [1.008, 6.742, 19.691], [9.59, 9.697, 17.991], [10.191, 4.375, 19.971], [9.462, 8.09, 19.734], [6.924, 7.06, 16.741], [1.336, 10.587, 17.926], [6.494, 3.408, 16.095], [6.0, 0.756, 16.786], [9.594, 4.015, 10.225], [8.593, 1.771, 17.488]]}, "run_times": ["melt and quench of 2 cells with the learned potential PET-MAD, 64 runs (174 atoms): 2,395 to 6,739 s each on 4 vCPUs (AMD EPYC, Intel Xeon).", "r²SCAN relaxation, 128 runs (174 atoms): 139 to 1,175 s each on 16 vCPUs (AMD EPYC, Intel Xeon).", "HSE06 single point, 4 runs (174 atoms): 492 to 1,382 s each on 16 vCPUs (AMD EPYC, Intel Xeon)."]}